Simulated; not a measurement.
{"material": "P-3m1 Ca(OH)₂(0001) on Fm-3m TiN(100)", "what": "A dielectric film's permittivity, and the inverse capacitance of its ideal interface, calculated in r²SCAN+rVV10", "check_against_measurements": "The interface capacitance from this method failed its check against measurements, so it is only an ideal, abrupt interface's and shouldn't be taken for a real device's. On six measured capacitors it did worse than guessing, being about 60 m²/F too low for two of amorphous Al₂O₃, for which sapphire stood in, and from 7 too low to 9 too high for the others. The permittivities were far better than guessing, but also missed the bars that were set beforehand: the static one through a few crystals with soft modes, and the electronic one narrowly.", "cell": {"method": "Both lattices are from r²SCAN+rVV10 in VASP, and the electrode is strained to fit the film. This is the pair's smallest fit, whose faces needn't be those that would grow. The learned potential PET-MAD, with D3's dispersion, relaxed 32 placings and chose the endings and how the two lie. r²SCAN+rVV10 in our DFT code then relaxed the stack to 0.01 eV/Å, within any symmetry that it nearly had, and with the electrode's last 3 Å held where that potential left it. The DFT runs have no spin. It wasn't searched for unstable modes, and nothing tests whether the two would react.", "film": {"bulk_lattice_lengths_A": [3.573, 3.573, 4.729], "atoms": 125, "thickness_between_outer_atoms_A": 23.1, "plane_at_the_interface_before_relaxing": "5 H"}, "electrode": {"bulk_lattice_lengths_A": [4.233, 4.233, 4.233], "atoms": 60, "thickness_between_outer_atoms_A": 8.5, "plane_at_the_interface_before_relaxing": "6 Ti and 6 N", "strain_in_the_plane": "+3.4% and −0.5%"}, "shortest_distance_across": "1.72 Å, from the electrode's N to the film's H"}, "definitions": "The permittivity is along the film's normal. For a film of thickness t, 1/C per area is t/(ε ε₀) plus this one interface's inverse capacitance, and a capacitor's other interface adds its own. t counts from where the film would begin if all its atoms had the density of its middle, and each Å by which that plane is moved into the film adds 11.29/ε m²/F. A negative value only means that the film acts thinner than t. The added oxide thickness is the same quantity in Å of SiO₂. The electrode's imperfect screening is included. A small part of that, the Fermi level's rise within its bands, was worked out from its levels outside the program. Here t counts from 1.18 Å above the electrode's highest atom. Our DFT code's own output counts t from the input's dielectric_boundary, midway between the two sides, and lacks that small part, so it prints another value.", "with_relaxed_ions": {"method": "r²SCAN+rVV10, on 5×3 k-points with 0.15 eV of Gaussian smearing. A charged sheet over the film draws in 3×10¹² holes per cm², and the values come from a straight line through the potential's change in the film. The ions relax in its field, at 0 K, with the film free along its normal and in shear but clamped in its plane. Constant forces cancel those that the first relaxation left. Electrons were tried first, with frozen ions, and gave no value.", "program": "Our DFT code (PAW, 500 eV)", "known_error": "The permittivity was a median of 4% from measurements at room temperature, on 39 crystals, but four of the five measured above 30 came out 18 to 110% too high. The inverse capacitance failed its check, and in trials on about 40 stacks a thicker film, a tighter relaxation or an electrode's finer k-mesh moved it by up to 0.8 m²/F, but for one that then fell into another structure.", "warnings": ["Some of these results are doubtful; see the notes after them."], "errors_from_the_lines_bend_and_any_leak_alone": {"permittivity": 0.02, "inverse_capacitance_m2_per_F": 0.1}, "static_permittivity": 4.31, "inverse_interface_capacitance_m2_per_F": -3.7, "added_oxide_thickness_A": -1.3, "notes_on_the_results": {"warnings": ["Relaxing the ions changes the inverse capacitance by 5 m²/F. So large a step can come from a soft shift of the whole film, which depends on this cell's own bonding."]}}, "with_frozen_ions": {"method": "r²SCAN+rVV10, on 5×3 k-points with 0.15 eV of Gaussian smearing. A charged sheet over the film draws in 3×10¹² holes per cm², and the values come from a straight line through the potential's change in the film. The ions are frozen. Electrons were tried first, with frozen ions, and gave no value.", "program": "Our DFT code (PAW, 500 eV)", "known_error": "The permittivity was 5% too high on average, against 36 measured crystals. This inverse capacitance wasn't compared with measurements. A k-mesh twice as fine moved it by up to 0.3 m²/F on ten electrodes. VASP repeated it within 0.5 on five of the six stacks that had a value in both codes.", "errors_from_the_lines_bend_and_any_leak_alone": {"permittivity": 0.002, "inverse_capacitance_m2_per_F": 0.05}, "electronic_permittivity": 2.49, "inverse_interface_capacitance_m2_per_F": 1.4, "added_oxide_thickness_A": 0.5}, "bulk_crystal": {"method": "The dielectric response of the film's bulk crystal in r²SCAN+rVV10, along the film's normal, at 0 K and in a fixed cell", "program": "our DFT code", "known_error": "Against measurements, the electronic value was 5% too high on average (41 crystals). The static one was a median of 5% off (43), but up to 60% too high where a mode is soft, and over three times too high in rutile.", "warnings": ["Some of these results are doubtful; see the notes after them."], "pressure_at_this_lattice_GPa": 0.1, "static_permittivity": 4.34, "electronic_permittivity": 2.49, "notes_on_the_results": {"warnings": ["The static dielectric tensor may be off by 0.2% because a polar mode is soft. Rerun with .accuracy('high') and without any SCF tolerance, then compare the two tensors."]}}, "structure": {"about": "As relaxed above. The first 125 atoms are the film's.", "cell_in_the_plane_A": [[0.0, 6.188], [-8.932, -3.094]], "symbols": "H O Ca O H H O Ca O H H O Ca O H H O Ca O H H O Ca O H H O Ca O H H O Ca O H H O Ca O H H O Ca O H H O Ca O H H O Ca O H H O Ca O H H O Ca O H H O Ca O H H O Ca O H H O Ca O H H O Ca O H H O Ca O H H O Ca O H H O Ca O H H O Ca O H H O Ca O H H O Ca O H H O Ca O H H O Ca O H Ti N Ti N Ti N Ti N Ti N Ti N Ti N Ti N Ti N Ti N Ti N Ti N Ti N Ti N Ti N Ti N Ti N Ti N Ti N Ti N Ti N Ti N Ti N Ti N Ti N Ti N Ti N Ti N Ti N Ti N", "positions_A": "-5.36 1.05 39.16; -5.36 1.05 38.21; -7.14 0.01 37.07; -7.14 2.08 35.93; -7.17 2.08 34.97; -5.39 1.05 34.41; -5.36 1.05 33.45; -7.14 0.02 32.31; -7.14 2.08 31.17; -7.17 2.09 30.20; -5.38 1.06 29.66; -5.36 1.05 28.69; -7.14 0.02 27.55; -7.14 2.08 26.41; -7.19 2.09 25.45; -5.40 1.06 24.91; -5.36 1.06 23.94; -7.15 0.02 22.80; -7.14 2.09 21.67; -7.28 2.07 20.71; -5.46 1.07 20.21; -5.35 1.07 19.25; -7.13 0.04 18.12; -7.08 2.05 16.96; -7.37 2.54 16.17; -1.79 1.05 39.17; -1.79 1.05 38.21; -3.57 0.01 37.08; -3.57 2.08 35.93; -3.59 2.06 34.96; -1.79 1.07 34.41; -1.79 1.05 33.45; -3.57 0.02 32.31; -3.57 2.08 31.16; -3.59 2.06 30.20; -1.79 1.08 29.66; -1.79 1.05 28.69; -3.57 0.02 27.56; -3.57 2.08 26.41; -3.60 2.06 25.44; -1.79 1.12 24.90; -1.79 1.07 23.94; -3.57 0.03 22.81; -3.57 2.08 21.64; -3.69 2.02 20.69; -1.79 1.38 20.06; -1.79 1.14 19.12; -3.58 0.03 18.11; -3.63 1.98 16.77; -4.16 2.52 16.13; -3.57 4.13 39.16; -3.57 4.14 38.20; -5.36 3.11 37.07; -5.36 -1.02 35.93; -5.33 -1.01 34.97; -3.56 4.12 34.41; -3.57 4.14 33.45; -5.36 3.11 32.31; -5.36 -1.01 31.17; -5.33 -1.01 30.20; -3.55 4.13 29.65; -3.57 4.14 28.69; -5.36 3.11 27.55; -5.36 -1.01 26.41; -5.31 -1.01 25.45; -3.52 4.12 24.90; -3.56 4.15 23.93; -5.35 3.12 22.80; -5.37 -1.00 21.67; -5.22 -1.03 20.71; -3.33 4.02 20.07; -3.52 4.12 19.13; -5.37 3.13 18.12; -5.42 -1.05 16.96; -5.13 -0.55 16.17; -7.14 -2.05 39.16; -7.14 -2.05 38.21; -8.93 3.11 37.08; -8.93 -1.02 35.93; 0.02 2.06 34.96; -7.12 -2.04 34.41; -7.15 -2.05 33.45; 0.00 0.02 32.31; 0.00 2.08 31.16; 0.02 2.06 30.20; -7.12 -2.04 29.66; -7.14 -2.04 28.69; 0.00 0.02 27.56; 0.00 2.08 26.41; 0.03 2.06 25.44; -7.10 -2.03 24.91; -7.14 -2.04 23.94; 0.00 0.03 22.81; 0.00 2.08 21.64; -8.82 -1.07 20.69; -7.04 -2.03 20.21; -7.15 -2.02 19.25; 0.01 0.03 18.11; -8.87 -1.11 16.77; -8.34 -0.58 16.13; -8.93 1.04 39.16; -8.93 1.04 38.20; -1.79 3.11 37.07; -1.79 5.17 35.93; -1.79 5.19 34.97; -0.01 4.12 34.41; 0.00 4.14 33.45; -1.79 3.11 32.30; -1.79 5.17 31.17; -1.79 5.20 30.20; -0.02 4.13 29.65; 0.00 4.14 28.69; -1.79 3.11 27.54; -1.79 5.18 26.41; -1.79 5.22 25.45; -0.05 4.12 24.90; -0.01 4.15 23.93; -1.79 3.12 22.76; -1.79 5.18 21.64; -1.79 5.37 20.70; -0.24 4.02 20.07; -0.05 4.12 19.13; -1.79 3.11 17.74; -1.78 5.26 16.97; -1.78 -0.47 16.10; -3.27 4.65 6.17; -4.76 0.02 6.00; -4.76 0.01 8.15; -3.27 4.66 8.14; -3.28 4.66 10.25; -4.76 0.01 10.25; -4.77 0.03 12.35; -3.27 4.66 12.34; -3.26 4.65 14.31; -4.75 0.01 14.47; -3.27 1.56 6.17; -4.76 3.11 6.00; -4.76 3.11 8.15; -3.27 1.56 8.14; -3.27 1.56 10.24; -4.76 3.11 10.25; -4.76 3.09 12.35; -3.28 1.56 12.35; -3.25 1.56 14.39; -4.77 3.12 14.48; -6.25 -1.53 6.17; -7.74 0.02 6.00; -7.74 0.01 8.15; -6.25 -1.53 8.14; -6.26 -1.53 10.25; -7.74 0.01 10.25; -7.74 0.00 12.35; -6.24 -1.54 12.35; -6.25 -1.54 14.36; -7.73 0.02 14.48; -6.25 1.56 6.17; -7.74 3.11 6.00; -7.74 3.11 8.15; -6.25 1.56 8.14; -6.24 1.56 10.25; -7.74 3.11 10.25; -7.74 3.12 12.35; -6.26 1.56 12.35; -6.25 1.55 14.36; -7.75 3.11 14.47; -0.30 1.56 6.17; -1.78 3.11 6.00; -1.78 3.11 8.15; -0.30 1.56 8.14; -0.30 1.56 10.24; -1.79 3.11 10.25; -1.78 3.08 12.35; -0.29 1.56 12.35; -0.32 1.57 14.39; -1.79 3.13 14.48; -0.30 4.65 6.17; -1.78 0.02 6.00; -1.78 0.01 8.15; -0.30 4.66 8.14; -0.29 4.65 10.25; -1.78 0.01 10.25; -1.79 0.05 12.34; -0.30 4.66 12.34; -0.30 4.65 14.31; -1.78 0.02 14.45"}, "run_times": ["structure search with the learned potential PET-MAD and D3 (185 atoms): 519 s on 16 vCPUs (AMD EPYC).", "r²SCAN+rVV10 relaxation of the stack in our DFT code (185 atoms): 473 s on 16 vCPUs (AMD EPYC).", "r²SCAN+rVV10 gating of the stack with frozen ions in our DFT code, 2 runs (185 atoms): 953 to 1,293 s each on 16 vCPUs (AMD EPYC).", "r²SCAN+rVV10 gating of the stack with relaxed ions in our DFT code (185 atoms): 1,806 s on 32 vCPUs (AMD EPYC).", "r²SCAN+rVV10 dielectric response of the bulk crystal in our DFT code (5 atoms): 19 s on 16 vCPUs (AMD EPYC)."]}